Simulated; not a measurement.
{"formula": "SrPt4Ge2", "space_group": "P4_2/mnm", "property": "plasma frequency and Fermi velocity", "method": {"name": "r²SCAN", "program": "The DFT code and BoltzTraP2 26.3.1", "known_error": "In our tests on 28 metals, its plasma frequencies missed the measured ones by 13% in the median and were mostly too high, most of all in the magnets Fe and FeSn, at 1.7 and 2.6 times the measured."}, "notes": ["BoltzTraP2 interpolated the bands from 1430 irreducible k-points. The sums over the Fermi surface are at 300 K, without spin–orbit coupling. The plasma frequency is Drude's, unscreened. All electrons are taken to have one mean free path λ, which isn't calculated. Correlations that make electrons heavier are left out."], "values": {"plasma_frequency_eV": 3.75, "rms_fermi_velocity_1e5_m_per_s": 4.8, "resistivity_times_mean_free_path_1e-16_ohm_m2": 18.4, "lowest_plasma_frequency_eV": 2.76, "highest_plasma_frequency_eV": 5.2, "resistivity_times_mean_free_path_along_best_axis_1e-16_ohm_m2": 10.8, "resistivity_times_mean_free_path_along_worst_axis_1e-16_ohm_m2": 28.6}, "structure": {"cell": {"a": 7.936, "c": 3.946}, "sites": [["Sr", "2a", 0, 0, 0], ["Pt", "8i", 0.1695, 0.5796, 0], ["Ge", "4f", 0.2748, 0.2748, 0]], "relaxed_in": "r²SCAN", "starting_structure": "a calculated one from the Alexandria database"}, "ground_state": {"method": "r²SCAN", "program": "dft", "energy_above_hull_meV_per_atom": 23, "magnetic_order": "none"}, "notes_on_the_results": {"notes": ["The plasma frequency is 2.76 eV in the ab plane and 5.20 along c, with a root mean square of 3.75. On their own k-mesh, these sums have 0.41 states per eV and atom at the Fermi level.", "The resistivity times λ is 28.6 × 10⁻¹⁶ Ω m² in the ab plane and 10.8 along c, with a harmonic mean of 18.4."]}, "run_times": {"this_property": ["r²SCAN single point with band energies (14 atoms, 180 k-points, bands at 42 k-points): 24 s on 4 vCPUs (AMD EPYC).", "r²SCAN single point with band energies, 9 runs (14 atoms, 180 k-points): from 14 s (bands at 96 k-points) to 39 s (bands at 567 k-points) on 16 vCPUs (AMD EPYC), summing to 4.1 min.", "BoltzTraP2, band interpolation and Boltzmann transport, 5 runs (14 atoms, 7 bands): from 4 s (42 irreducible k-points) to 17 s (1,430 irreducible k-points) on 4 vCPUs (AMD EPYC), summing to 39 s.", "Together these used 70 vCPU-minutes."]}}